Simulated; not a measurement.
{"series": "Ni adatoms on metals' bcc (100) faces", "what_changes": "the substrate's metal", "about": "These values are gathered from the members' own records, and the series may have further members that aren't given here. A pair of members is compared in the methods that have both. The methods disagree on it if two put it in opposite orders, each by more than any stated margin, and it's otherwise too close to tell if one is within that margin. Signs are counted likewise. A percentage is null where the mean size is within the margin. Agreement between methods doesn't show that they're right.", "quantities": [{"quantity": "barrier for hopping, in the easiest direction, in eV", "methods_and_checks": ["Plane-wave PAW in the DFT code. Sites and paths were searched on a learned potential that was corrected to each member's first method, and were converged in every semilocal one, while any hybrid's values are single points. A barrier for hopping is the highest saddle on the lowest route that was found from the adatom's lowest site to a copy of it, less that site's energy. On flat faces, mostly of metals, r²SCAN+rVV10's barriers have a median error of 26% against 87 measurements, which misses our mark of 20%."], "members": [{"member": "Fe(100)", "RPBE": 0.915, "r²SCAN+rVV10": 1.025}, {"member": "Nb(100)", "note": "Its own record lists a doubt.", "r²SCAN+rVV10": 0.963, "PBEsol": 0.998, "RPBE": 1.039}, {"member": "Mo(100)", "note": "Its own record lists a doubt.", "PBEsol": 1.083, "r²SCAN+rVV10": 1.137, "RPBE": 1.048}, {"member": "Ta(100)", "r²SCAN+rVV10": 1.304, "PBEsol": 1.3, "RPBE": 1.113}, {"member": "W(100)", "note": "Its own record lists a doubt.", "r²SCAN+rVV10": 1.078, "PBEsol": 1.22, "RPBE": 0.865}], "agreement": {"margin": 0.02, "r²SCAN+rVV10 against RPBE": {"on_each_member's_sign": {"agree": 5, "disagree": 0}, "on_each_pair's_order": {"agree": 6, "disagree": 3, "too_close_to_tell": 1}, "mean_difference": 0.105, "mean_absolute_difference_as_percent_of_the_mean_size": 13.6, "mean_absolute_difference_in_changes_between_members_as_percent_of_their_mean_size": 108.1}, "PBEsol against RPBE": {"on_each_member's_sign": {"agree": 4, "disagree": 0}, "on_each_pair's_order": {"agree": 3, "disagree": 2, "too_close_to_tell": 1}, "mean_difference": 0.134, "mean_absolute_difference_as_percent_of_the_mean_size": 15.2, "mean_absolute_difference_in_changes_between_members_as_percent_of_their_mean_size": 178.0}}}, {"quantity": "barrier for exchange with a surface atom, in eV", "methods_and_checks": ["Plane-wave PAW in the DFT code. Sites and paths were searched on a learned potential that was corrected to each member's first method, and were converged in every semilocal one, while any hybrid's values are single points. In an exchange the adatom takes a surface atom's place, and that atom becomes the adatom. On flat faces, mostly of metals, r²SCAN+rVV10's barriers have a median error of 26% against 87 measurements, which misses our mark of 20%."], "members": [{"member": "Fe(100)", "RPBE": 0.809, "r²SCAN+rVV10": 0.937}, {"member": "Nb(100)", "note": "Its own record lists a doubt.", "r²SCAN+rVV10": 1.182, "PBEsol": 1.134, "RPBE": 1.207}, {"member": "Mo(100)", "note": "Its own record lists a doubt.", "PBEsol": 1.076, "r²SCAN+rVV10": 1.184, "RPBE": 1.045}, {"member": "Ta(100)", "r²SCAN+rVV10": 1.843, "PBEsol": 1.766, "RPBE": 1.788}, {"member": "W(100)", "note": "Its own record lists a doubt.", "r²SCAN+rVV10": 1.572, "PBEsol": 1.496}], "agreement": {"margin": 0.02, "RPBE against r²SCAN+rVV10": {"on_each_member's_sign": {"agree": 4, "disagree": 0}, "on_each_pair's_order": {"agree": 5, "disagree": 0, "too_close_to_tell": 1}, "mean_difference": -0.0742, "mean_absolute_difference_as_percent_of_the_mean_size": 6.7, "mean_absolute_difference_in_changes_between_members_as_percent_of_their_mean_size": 20.8}, "PBEsol against r²SCAN+rVV10": {"on_each_member's_sign": {"agree": 4, "disagree": 0}, "on_each_pair's_order": {"agree": 5, "disagree": 0, "too_close_to_tell": 1}, "mean_difference": -0.0772, "mean_absolute_difference_as_percent_of_the_mean_size": 5.3, "mean_absolute_difference_in_changes_between_members_as_percent_of_their_mean_size": 7.6}}}, {"quantity": "adsorption energy, in eV", "methods_and_checks": ["Plane-wave PAW in the DFT code. Sites and paths were searched on a learned potential that was corrected to each member's first method, and were converged in every semilocal one, while any hybrid's values are single points. An adsorption energy is from the clean slab and the free atom, and is negative where the atom binds. Against 26 measured adsorption energies of metal atoms, nearly all on metals, r²SCAN+rVV10's median error is 26% (0.53 eV; always guessing the measured median gives 15%), and it binds too strongly in 21. That misses our mark of 10%."], "members": [{"member": "Fe(100)", "RPBE": -4.024, "r²SCAN+rVV10": -4.436}, {"member": "Nb(100)", "note": "Its own record lists a doubt.", "r²SCAN+rVV10": -4.953, "PBEsol": -5.716, "RPBE": -4.53}, {"member": "Mo(100)", "note": "Its own record lists a doubt.", "PBEsol": -5.663, "r²SCAN+rVV10": -4.861, "RPBE": -4.363}, {"member": "Ta(100)", "r²SCAN+rVV10": -5.166, "PBEsol": -5.884, "RPBE": -4.707}, {"member": "W(100)", "note": "Its own record lists a doubt.", "r²SCAN+rVV10": -5.098, "PBEsol": -5.903, "RPBE": -4.581}], "agreement": {"margin": 0.02, "all methods": {"on_each_member's_sign": {"agree": 5, "disagree": 0}, "on_each_pair's_order": {"agree": 9, "disagree": 0, "too_close_to_tell": 1}}, "r²SCAN+rVV10 against RPBE": {"on_each_member's_sign": {"agree": 5, "disagree": 0}, "on_each_pair's_order": {"agree": 10, "disagree": 0}, "mean_difference": -0.462, "mean_absolute_difference_as_percent_of_the_mean_size": 10.4, "mean_absolute_difference_in_changes_between_members_as_percent_of_their_mean_size": 18.0}, "PBEsol against RPBE": {"on_each_member's_sign": {"agree": 4, "disagree": 0}, "on_each_pair's_order": {"agree": 5, "disagree": 0, "too_close_to_tell": 1}, "mean_difference": -1.25, "mean_absolute_difference_as_percent_of_the_mean_size": 27.4, "mean_absolute_difference_in_changes_between_members_as_percent_of_their_mean_size": 50.7}}}]}